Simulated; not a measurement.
{"formula": "Cu3Au2Zn4", "space_group": "C2/m", "property": "optical response and colour of a metal", "method": {"name": "r²SCAN", "program": "dft", "known_error": "In our tests on 21 metals, its reflectance near 633 nm missed the measured one by 4 percentage points in the median, but by 19 to 28 in copper, TiN and AuAl₂, and in an earlier test by 38 in VN."}, "notes": ["The spectrum is that of independent particles, without local fields or spin–orbit coupling. The free electrons' damping isn't calculated, but taken as 0.1 eV. The transitions between bands are smeared by 0.1 eV, and their lifetimes, which would smooth peaks and dips, are left out.", "A reflectance is a flat surface's at normal incidence, and the colour is that of its mirror reflection in daylight. They and ε are means over polarisations. The film is free-standing and has that mean ε, and the sunlight is AM1.5G. The sphere is far smaller than the wavelength, and a value for a range is a mean over photon energy.", "r²SCAN puts the filled d bands of Cu and Au too high, so any transitions from them begin too low, in a true metal by some tenths of an eV.", "The lowest plasmon is taken as the first energy at which ε₁ rises through zero with an ε₂ under 2, or under 5 if that zero is sharp."], "structure": {"cell": {"a": 8.377, "b": 3.814, "c": 8.126, "beta": 106.97}, "sites": [["Cu", "2a", 0, 0, 0], ["Cu", "4i", 0.3393, 0, 0.4461], ["Au", "4i", 0.3297, 0, 0.7776], ["Zn", "4i", 0.0093, 0, 0.3446], ["Zn", "4i", 0.3369, 0, 0.1128]], "relaxed_in": "r²SCAN", "starting_structure": "a calculated one from the Alexandria database"}, "values": {"unscreened_plasma_energy_of_free_electrons_eV": 8.54, "least_unscreened_plasma_energy_over_polarisations_eV": 8.02, "polarisation_of_plasmon_and_onset": "in the direction in which the crystal conducts best", "lowest_plasmon_eV": null, "interband_onset_eV": null, "reflectance_percent": {"450 nm": 59, "550 nm": 64, "633 nm": 78, "650 nm": 81}, "permittivity_at_633_nm": {"ε1": -12, "ε2": 7.1}, "interband_ε2": {"0.5 eV": 86, "0.75 eV": 35, "1 eV": 13, "1.25 eV": 7.2, "1.5 eV": 4.9, "2 eV": 6.6, "3 eV": 9.0, "5 eV": 4.8}, "plasmonic_quality_−ε1/ε2_at_633_nm": 1.8, "colour_CIELAB": {"L*": 85, "a*": 4, "b*": 6, "C*": 8}, "sunlight_absorbed_by_an_opaque_piece_percent": 19, "daylight_through_a_10_nm_film_percent": 36, "width_of_hyperbolic_range_eV": 0.0, "absorption_of_a_small_sphere_in_water_um2_per_um3": {"400 to 700 nm": 22, "700 to 1350 nm": 1.2}, "mean_interband_ε2_from_800_to_2500_nm": 24}, "ground_state": {"method": "r²SCAN", "program": "dft", "energy_above_hull_meV_per_atom": 11, "magnetic_order": "none"}, "notes_on_the_results": {"notes": ["The free electrons' plasma energy is 8.54 eV (9.4 at 17° from a, 8.2 along b and 8.0 at 34° from c). The plasmon is given for light polarised in the direction in which the crystal conducts best. That polarisation's ε₁ first rises through zero at 10.95 eV, but with an ε₂ of 2.0 that is too damped to count as a plasmon. With such a loss a zero counts only if its width is under a fifth of its energy, and this one's width is more than that energy. That polarisation has no plasmon up to 21 eV.", "Up to 8 eV, the mean ε₂ of the transitions between bands has a local peak of 10 at 2.4 eV. For light polarised in the direction in which the crystal conducts best, the ε₂ of the transitions between bands is already over 1 at 0.3 eV, the lowest energy that is looked at, so no onset is given.", "The absorption of a small sphere of it in water has no strong, clear peak between 0.5 and 5 eV, but rises to 100 μm² per μm³ by 5 eV. The sphere's plasmon needs ε₁ near −3.5 and a small ε₂."]}, "run_times": {"this_property": ["r²SCAN single point with independent-particle optics (9 atoms, 576 k-points, 144-point k-mesh for the optics, 113 bands, k·p interpolation between the k-points): 55 s on 16 vCPUs (AMD EPYC)."]}}